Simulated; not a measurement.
{"formula": "Cm2Ti2O5S2", "space_group": "I4/mmm", "property": "Bader charges", "method": {"name": "r²SCAN, with Bader's analysis of the density", "program": "our DFT code", "known_error": "In our tests on over 100 crystals, our DFT code's and VASP's mean charges of an element differed by 0.01 e in the median, and by about 0.3 e at most, in perchlorates, where our DFT code's match a calculation with all the electrons."}, "notes": ["Sites are numbered by element in the order of the structure's list, and are given only where an element's atoms differ by 0.05 e or more.", "A Bader charge is not an oxidation state: in a salt it's usually smaller, and in an alloy it also counts how the atoms share the space.", "Our own script averages the atoms' charges, and gives any maximum of the density on a bond between two like atoms of a non-metal or metalloid to those atoms.", "The values leave out spin–orbit coupling.", "The remaining notes are on the crystal's structure and ground state.", "Nearly all the compounds of Cm from which the hull is built are copies of like elements' compounds, so a missing competing phase is likelier than usual.", "With spin–orbit coupling a gap in r²SCAN is usually too narrow, so it needn't be nearer the real one than the gap without.", "r²SCAN can choose the wrong magnetic order, or give one to a crystal that really has none."], "structure": {"cell": {"a": 3.822, "c": 23.206}, "sites": [["Cm", "4e", 0, 0, 0.3338], ["Ti", "4e", 0, 0, 0.0773], ["O", "2a", 0, 0, 0], ["O", "8g", 0, 0.5, 0.0967], ["S", "4e", 0, 0, 0.2037]], "relaxed_in": "r²SCAN", "starting_structure": "a calculated one, made by putting other elements into a structure from the Materials Project or the Crystallography Open Database, with its cell estimated from like compounds, by learned potentials and a fit to DFT's volumes"}, "values": {"mean_charges_e": {"Cm": 1.97, "Ti": 2.32, "O": -1.22, "S": -1.23}, "charges_of_unlike_sites_e": {"O1": -1.08, "O2": -1.26}, "mean_basin_volumes_Å3": {"Cm": 16.6, "Ti": 7.4, "O": 14.5, "S": 23.0}}, "ground_state": {"method": "r²SCAN", "program": "our DFT code", "energy_above_hull_meV_per_atom": 0, "magnetic_order": "antiferromagnetic"}, "notes_on_the_results": {"notes": ["The remaining notes are on the crystal's structure and ground state.", "At its size, the gap in r²SCAN is typically 20 to 40% too narrow, by our tests, and can be under half the real one."]}, "run_times": {"this_property": ["Our DFT code, r²SCAN single point with Bader charges (22 atoms, 128 k-points, spin-polarised): 18 s on 16 vCPUs (AMD EPYC)."]}}